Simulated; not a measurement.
{"material": "amorphous SiO₂/largely crystalline HfO₂ with an oxide layer of 75% Nb and 25% Ac", "family": "dipole layers between amorphous silica and largely crystalline hafnia", "design": {"dopant": "Ac", "codopant": "Nb", "share": 75}, "added_cations_1e14_per_cm2": {"Ac": 1.81, "Nb": 5.44}, "method": "Learned potentials made this structure. NEP89 quenched the two films, and PET-MAD relaxed them, and then, with every mass set to 25 u, melted the middle of the stack at 5000 K, held it at 3200 K for 4.5 ps, cooled it to 1400 K in 9 ps and then to 100 K, and relaxed it. r²SCAN at 500 eV (PAW, Γ point, dipole correction) then relaxed it for up to 12 steps, towards 0.12 eV/Å. Atoms tagged 0 stayed where the potentials put them, and those tagged 2 moved as one body. The undoped stacks' and crystalline oxides' values were calculated beforehand in the DFT code, with the same PAW files. A threshold shift is the vacuum step of a blank, which is the same stack with a layer of HfO₂, less this stack's.", "check_against_measurements": "This method missed its check: for six elements, differences between mean shifts were 0.32 V off, where 0.25 was allowed and predicting no change gives 0.44. That supports a large change's direction, and not its size. The other quantities are unchecked. No measured shift was compared for Ac. No measured shift was compared for Nb.", "limits": "There is no silicon channel, gate metal or fixed charge, and the layer was put at the interface by hand. The potentials have no explicit long-range electrostatics. PET-MAD's energies favour large dipoles more than r²SCAN's do, so it probably exaggerates differences between layers. The slab's free faces can set its gap. The melt's height is fixed by an assumed volume for each oxide, which the added thickness mostly repeats.", "note": "This is one small glass. Its step scatters from glass to glass by 0.6 to 1.2 V, depending on the layer, so only the mean of many is a prediction. A state's shares are as the DFT code divides it among the atoms, and another division would give other shares.", "zero_of_the_shifts": "The blank only adds HfO₂ to HfO₂, which should shift nothing, yet its vacuum step lies 0.26 ± 0.05 V from that of the stack with no layer, for an unknown cause. So the zero of these shifts is unsure by about that much, and those from the blank were mostly more negative than the measured ones. This layer's mean shift is negative from the blank and positive from the stack with no layer, so the calculation doesn't show which way it moves a threshold.", "threshold_shift_of_all_cells_V": {"mean": -0.181, "standard_error": 0.074, "cells": 128, "mean_from_the_stack_with_no_layer": 0.084}, "r2SCAN": {"vacuum_step_hafnia_less_silica_eV": -1.544, "slab_gap_eV": 3.182, "highest_filled_state_shares": {"O": 0.95, "Si": 0.04, "Hf": 0.0, "Nb": 0.0, "Ac": 0.02}, "lowest_empty_state_shares": {"O": 0.32, "Si": 0.0, "Hf": 0.02, "Nb": 0.65, "Ac": 0.0}, "threshold_shift_V": -0.158, "largest_force_left_eV_per_angstrom": 0.38, "dopants": {"Ac": {"effective_coordination_number": 5.01, "oxygen_bond_angstrom": 2.508, "share_of_its_oxygens_on_Si": 0.36, "share_of_its_oxygens_on_Hf": 0.36}, "Nb": {"effective_coordination_number": 4.51, "oxygen_bond_angstrom": 1.908, "share_of_its_oxygens_on_Si": 0.18, "share_of_its_oxygens_on_Hf": 0.5}}, "Si_O_Si_bridges": 44, "oxygens_on_one_Si": 8, "O_O_bonds": 0}, "structure_from_the_learned_potentials": {"cell_angstrom": [10.5, 10.5, 30.0], "elements": "O O O O O Si Si Si Si O Si Si O O O O O O O O Si Si O O Si Si O O O O Si O O Si Si O O Si O O Si Si Si Si O Si O O O O O O Si Si O O O Si O O O O O Si O O O O O Si O O Hf O Hf Hf Hf Hf O O O O O O O O O O O Hf O O O O O O O O O O O O O O Hf Hf Hf O O O O O Hf Hf Hf O O O O O Hf Hf Hf Hf Hf Hf O Hf O Hf Hf O O O O O Hf Hf O O Hf O O O Nb O O O Nb O Nb Nb O O O O Nb O O O Nb O Ac O O O O O Ac O", "tags": "01101001111001001110010101100011110000111111101110000111000000000011100122111121112121122122212112121221121221212121121212212222112211112122211211111111111111111111111111", "positions_angstrom": [[1.5, 6.109, 8.705], [0.089, 2.809, 10.876], [8.289, 9.143, 11.496], [9.453, 1.032, 5.378], [0.189, 9.02, 12.426], [4.208, 8.184, 6.383], [9.647, 2.476, 6.173], [8.749, 5.51, 13.164], [9.645, 8.181, 11.592], [4.107, 9.513, 10.971], [8.064, 4.685, 9.553], [3.072, 6.487, 8.571], [7.533, 4.379, 8.074], [9.045, 4.014, 12.612], [8.498, 3.562, 5.759], [2.8, 2.696, 7.697], [2.094, 1.338, 9.914], [9.347, 5.527, 14.65], [5.556, 7.345, 11.697], [9.347, 2.106, 7.736], [7.524, 4.675, 6.488], [9.109, 2.828, 11.514], [7.769, 8.031, 7.816], [2.654, 3.55, 11.043], [6.704, 9.218, 7.846], [10.492, 6.634, 9.016], [7.091, 5.714, 13.129], [3.265, 4.152, 5.613], [8.193, 6.123, 6.103], [9.105, 8.671, 5.576], [1.593, 2.295, 11.126], [8.547, 1.403, 12.118], [9.048, 0.479, 9.871], [3.614, 2.389, 14.815], [9.963, 10.041, 5.889], [0.976, 9.902, 5.37], [5.645, 8.907, 6.661], [2.952, 1.328, 8.562], [6.423, 0.466, 10.807], [2.29, 2.651, 15.679], [6.148, 5.846, 11.773], [4.069, 7.865, 11.311], [8.027, 0.204, 11.116], [3.499, 4.119, 12.281], [10.302, 7.783, 10.14], [2.338, 2.895, 6.14], [5.612, 10.064, 17.304], [3.537, 6.911, 10.101], [7.044, 5.589, 10.448], [3.351, 7.867, 7.736], [0.69, 3.065, 6.008], [9.98, 10.101, 7.511], [4.397, 5.188, 6.251], [5.182, 10.291, 9.972], [5.854, 9.053, 9.2], [4.894, 4.808, 11.851], [5.934, 4.643, 6.048], [2.359, 10.478, 5.985], [3.961, 5.355, 7.819], [3.424, 9.337, 5.563], [2.252, 0.192, 7.617], [2.692, 1.472, 5.39], [4.458, 0.77, 8.825], [8.807, 7.499, 6.71], [10.143, 7.243, 7.573], [4.354, 6.725, 5.636], [1.623, 1.496, 12.492], [9.515, 5.4, 9.423], [8.131, 3.254, 10.296], [9.003, 0.622, 8.293], [7.481, 0.161, 7.863], [3.165, 7.828, 12.668], [3.978, 5.138, 24.201], [5.128, 3.387, 24.626], [0.283, 6.853, 19.172], [6.036, 0.137, 19.172], [2.722, 5.034, 20.446], [8.507, 8.79, 20.63], [10.378, 3.397, 24.63], [9.086, 5.77, 18.46], [1.54, 7.809, 14.83], [4.754, 9.01, 19.681], [2.686, 3.394, 24.577], [4.762, 3.239, 15.611], [5.449, 5.138, 22.812], [9.286, 3.384, 20.031], [6.502, 5.164, 19.187], [5.448, 8.64, 22.81], [10.375, 10.396, 24.625], [2.172, 3.953, 17.31], [7.933, 10.394, 24.576], [7.975, 8.644, 22.618], [5.449, 1.641, 22.807], [9.565, 10.49, 20.924], [2.684, 10.391, 24.573], [5.344, 6.933, 17.273], [1.506, 3.404, 21.015], [2.728, 1.646, 22.618], [6.444, 1.095, 15.286], [2.726, 8.645, 22.613], [1.846, 2.226, 18.565], [5.126, 10.39, 24.623], [5.123, 6.888, 24.625], [6.881, 7.026, 20.959], [5.711, 7.131, 19.35], [1.314, 10.396, 23.1], [2.678, 1.83, 20.416], [7.977, 5.142, 22.62], [10.374, 6.893, 24.626], [0.053, 7.471, 17.024], [7.932, 6.897, 24.576], [6.014, 2.335, 17.886], [6.567, 3.39, 23.1], [9.021, 4.98, 16.513], [1.317, 3.397, 23.102], [2.062, 8.19, 18.581], [7.963, 7.115, 16.293], [7.978, 1.646, 22.619], [4.599, 1.388, 19.739], [7.936, 3.394, 24.577], [5.37, 3.448, 19.513], [3.976, 8.639, 24.198], [9.226, 8.643, 24.204], [8.221, 5.094, 20.356], [6.563, 6.89, 23.101], [9.23, 5.143, 24.204], [2.682, 6.895, 24.569], [3.982, 1.64, 24.201], [3.782, 4.34, 18.577], [8.514, 1.65, 20.666], [6.565, 10.392, 23.1], [0.198, 8.645, 22.814], [6.855, 4.824, 15.977], [4.014, 3.504, 20.946], [4.048, 6.644, 20.319], [6.876, 3.275, 20.939], [9.23, 1.646, 24.205], [2.93, 8.554, 20.447], [0.2, 1.649, 22.814], [2.727, 5.14, 22.616], [1.312, 6.894, 23.097], [8.422, 2.974, 16.413], [1.573, 6.95, 20.899], [0.198, 5.144, 22.812], [2.799, 6.43, 14.364], [9.855, 8.76, 19.021], [3.804, 2.924, 13.308], [7.926, 1.006, 18.883], [5.191, 9.988, 15.576], [7.328, 8.583, 18.815], [6.132, 6.606, 15.702], [8.806, 8.458, 17.389], [2.101, 10.388, 20.754], [8.852, 10.015, 16.582], [6.918, 10.33, 20.98], [9.301, 6.736, 12.276], [1.779, 8.557, 16.674], [1.451, 5.266, 18.846], [2.496, 5.569, 15.968], [2.465, 5.152, 13.052], [6.516, 2.715, 16.179], [3.554, 8.92, 15.986], [1.982, 9.94, 13.352], [0.183, 3.932, 16.931], [1.116, 10.185, 16.455], [9.413, 6.827, 20.707], [4.673, 6.314, 14.519], [6.094, 8.538, 14.906], [10.15, 1.569, 17.553], [3.898, 0.76, 14.704]]}, "structure_after_r2SCAN": {"cell_angstrom": [10.5, 10.5, 30.0], "elements": "O O O O O Si Si Si Si O Si Si O O O O O O O O Si Si O O Si Si O O O O Si O O Si Si O O Si O O Si Si Si Si O Si O O O O O O Si Si O O O Si O O O O O Si O O O O O Si O O Hf O Hf Hf Hf Hf O O O O O O O O O O O Hf O O O O O O O O O O O O O O Hf Hf Hf O O O O O Hf Hf Hf O O O O O Hf Hf Hf Hf Hf Hf O Hf O Hf Hf O O O O O Hf Hf O O Hf O O O Nb O O O Nb O Nb Nb O O O O Nb O O O Nb O Ac O O O O O Ac O", "tags": "01101001111001001110010101100011110000111111101110000111000000000011100122111121112121122122212112121221121221212121121212212222112211112122211211111111111111111111111111", "positions_angstrom": [[1.5, 6.109, 8.705], [0.115, 2.788, 10.79], [8.397, 9.191, 11.564], [9.453, 1.032, 5.378], [0.385, 9.068, 12.347], [4.208, 8.184, 6.383], [9.647, 2.476, 6.173], [8.914, 5.546, 13.108], [9.775, 8.244, 11.587], [4.152, 9.513, 10.972], [8.1, 4.686, 9.538], [3.072, 6.487, 8.571], [7.533, 4.379, 8.074], [9.174, 4.049, 12.546], [8.498, 3.562, 5.759], [2.8, 2.696, 7.697], [2.207, 1.432, 9.971], [9.574, 5.529, 14.57], [5.692, 7.392, 11.642], [9.347, 2.106, 7.736], [7.524, 4.675, 6.488], [9.162, 2.843, 11.473], [7.769, 8.031, 7.816], [2.596, 3.742, 11.12], [6.704, 9.218, 7.846], [10.501, 6.649, 9.015], [7.257, 5.746, 13.092], [3.265, 4.152, 5.613], [8.193, 6.123, 6.103], [9.105, 8.671, 5.576], [1.635, 2.392, 11.161], [8.566, 1.448, 12.115], [9.065, 0.482, 9.867], [4.311, 2.447, 14.608], [9.963, 10.041, 5.889], [0.976, 9.902, 5.37], [5.645, 8.907, 6.661], [2.952, 1.328, 8.562], [6.461, 0.455, 10.816], [3.325, 2.984, 15.758], [6.266, 5.885, 11.773], [4.182, 7.856, 11.274], [8.074, 0.223, 11.133], [3.604, 4.175, 12.302], [10.32, 7.829, 10.098], [2.338, 2.895, 6.14], [5.54, 10.125, 17.336], [3.588, 6.911, 10.09], [7.116, 5.616, 10.427], [3.351, 7.867, 7.736], [0.69, 3.065, 6.008], [9.98, 10.101, 7.511], [4.397, 5.188, 6.251], [5.208, 10.311, 9.968], [5.864, 9.06, 9.201], [4.988, 4.878, 11.836], [5.934, 4.643, 6.048], [2.359, 10.478, 5.985], [3.961, 5.355, 7.819], [3.424, 9.337, 5.563], [2.252, 0.192, 7.617], [2.692, 1.472, 5.39], [4.458, 0.77, 8.825], [8.807, 7.499, 6.71], [10.143, 7.243, 7.573], [4.354, 6.725, 5.636], [1.646, 1.617, 12.54], [9.55, 5.395, 9.411], [8.151, 3.258, 10.282], [9.003, 0.622, 8.293], [7.481, 0.161, 7.863], [3.357, 7.782, 12.672], [4.49, 5.277, 24.166], [5.64, 3.526, 24.59], [0.728, 6.956, 19.148], [6.408, 0.192, 19.089], [3.196, 5.167, 20.415], [8.935, 8.914, 20.565], [10.89, 3.536, 24.594], [9.563, 5.82, 18.442], [1.748, 7.867, 14.783], [5.208, 9.11, 19.749], [3.198, 3.533, 24.541], [5.768, 3.189, 14.8], [5.96, 5.277, 22.776], [9.725, 3.459, 19.96], [6.973, 5.3, 19.195], [5.959, 8.779, 22.774], [10.886, 10.534, 24.589], [2.658, 4.146, 17.295], [8.445, 10.533, 24.54], [8.487, 8.783, 22.582], [5.961, 1.78, 22.772], [9.966, 10.658, 20.753], [3.195, 10.53, 24.537], [5.753, 7.005, 17.312], [1.999, 3.533, 20.992], [3.239, 1.785, 22.582], [6.958, 0.888, 15.482], [3.237, 8.784, 22.577], [2.356, 2.377, 18.533], [5.637, 10.529, 24.587], [5.635, 7.027, 24.589], [7.364, 7.19, 20.927], [6.139, 7.234, 19.36], [1.825, 10.535, 23.064], [3.166, 1.962, 20.378], [8.488, 5.281, 22.585], [10.886, 7.032, 24.59], [0.487, 7.535, 17.007], [8.443, 7.036, 24.54], [6.195, 2.571, 17.644], [7.079, 3.529, 23.065], [9.464, 5.041, 16.47], [1.829, 3.536, 23.066], [2.514, 8.296, 18.542], [8.416, 7.138, 16.295], [8.49, 1.785, 22.584], [5.089, 1.52, 19.71], [8.447, 3.533, 24.541], [5.831, 3.581, 19.418], [4.488, 8.778, 24.163], [9.738, 8.782, 24.168], [8.702, 5.194, 20.312], [7.075, 7.029, 23.065], [9.741, 5.282, 24.169], [3.194, 7.034, 24.533], [4.493, 1.779, 24.165], [4.266, 4.569, 18.567], [8.844, 1.773, 20.574], [7.076, 10.53, 23.064], [0.71, 8.784, 22.778], [7.304, 4.874, 16.144], [4.496, 3.628, 20.876], [4.5, 6.784, 20.353], [7.328, 3.412, 20.899], [9.742, 1.784, 24.169], [3.363, 8.676, 20.415], [0.711, 1.788, 22.778], [3.239, 5.279, 22.58], [1.824, 7.033, 23.061], [8.939, 3.002, 16.328], [2.025, 7.083, 20.877], [0.709, 5.283, 22.776], [3.173, 6.62, 14.436], [10.267, 8.853, 18.964], [3.974, 2.81, 13.077], [8.186, 1.217, 18.752], [5.572, 9.975, 15.542], [7.724, 8.737, 18.742], [6.533, 6.603, 15.749], [9.224, 8.525, 17.325], [2.562, 10.524, 20.744], [9.341, 10.072, 16.513], [7.356, 10.476, 20.918], [9.453, 6.793, 12.258], [2.202, 8.573, 16.613], [1.882, 5.366, 18.864], [2.888, 5.937, 16.162], [2.786, 5.151, 13.342], [7.083, 2.667, 16.063], [3.896, 8.741, 15.626], [2.21, 10.01, 13.284], [0.695, 4.008, 16.807], [1.647, 10.254, 16.437], [9.867, 6.946, 20.675], [5.076, 6.344, 14.588], [6.584, 8.539, 15.022], [10.648, 1.621, 17.571], [4.395, 0.791, 14.606]]}, "run_times": ["melt and quench of 2 cells with the learned potential PET-MAD, 64 runs (170 atoms): 3,037 to 6,193 s each on 4 vCPUs (AMD EPYC, Intel Xeon).", "r²SCAN relaxation, 128 runs (170 atoms): 350 to 2,711 s each on 16 vCPUs (AMD EPYC, Intel Xeon).", "HSE06 single point, 4 runs (170 atoms): 1,071 to 3,193 s each on 16 vCPUs (AMD EPYC, Intel Xeon)."]}